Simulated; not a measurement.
{"formula": "Ba8Ag2P", "space_group": "C2/m", "property": "electric field gradients and quadrupole couplings", "method": {"name": "r²SCAN", "program": "dft", "known_error": "In our tests on 74 crystals, none a known magnet or with a U, 83 quadrupole couplings lay typically 10% from the measured ones, but small ones can be far off, and in four salts with nearly degenerate d orbitals Fe's Mössbauer splittings were mostly 1.6 to 3 times too large."}, "notes": ["The gradients are for atoms at rest. Vzz is the tensor's principal value of largest size. A coupling is the size of eQVzz/h, for the isotope's tabulated quadrupole moment Q (Stone, IAEA, INDC(NDS)-0833, 2021). A site's number counts its element's sites in the structure's order.", "The gradients are those of the magnetic state, whose order, uneven filling of the orbitals or slight distortion can give a site a gradient or an asymmetry that the structure's symmetry forbids. Where it makes a site's atoms differ, the largest is given. An NQR line leaves out the hyperfine field of that order, which would split it.", "The remaining notes are on the crystal's structure and ground state.", "r²SCAN can give a metal moments that are too large, or that the real one lacks, and can choose the wrong order."], "caution": "Some of these results are doubtful; see the notes after them.", "structure": {"cell": {"a": 21.832, "b": 4.458, "c": 11.767, "beta": 93.14}, "sites": [["Ba", "4i", 0.0976, 0, 0.5437], ["Ba", "4i", 0.1448, 0, 0.9681], ["Ba", "4i", 0.2709, 0, 0.6923], ["Ba", "4i", 0.4842, 0, 0.8115], ["Ag", "4i", 0.3468, 0, 0.2553], ["P", "2a", 0, 0, 0]], "relaxed_in": "r²SCAN", "starting_structure": "a calculated one from the Alexandria database"}, "values": {"sites": {"Ba1": {"Vzz_1e21_V_per_m2": -4.74, "asymmetry": 0.67, "Vzz_axis": "at 43° to its shortest bond (to Ag)", "isotope": "137Ba", "quadrupole_coupling_size_MHz": 27.0, "highest_NQR_line_MHz": 14.5}, "Ba2": {"Vzz_1e21_V_per_m2": -8.53, "asymmetry": 0.75, "Vzz_axis": "along a (towards a neighbouring P)", "isotope": "137Ba", "quadrupole_coupling_size_MHz": 48.7, "highest_NQR_line_MHz": 26.5}, "Ba3": {"Vzz_1e21_V_per_m2": -0.49, "asymmetry": 0.46, "Vzz_axis": "at 72° to its shortest bond (to Ag)", "isotope": "137Ba", "quadrupole_coupling_size_MHz": 2.77, "highest_NQR_line_MHz": 1.44}, "Ba4": {"Vzz_1e21_V_per_m2": 9.59, "asymmetry": 0.74, "Vzz_axis": "at 90° to its shortest bond (to P)", "isotope": "137Ba", "quadrupole_coupling_size_MHz": 54.7, "highest_NQR_line_MHz": 29.7}, "Ag": {"Vzz_1e21_V_per_m2": -4.02, "asymmetry": 0.67}, "P": {"Vzz_1e21_V_per_m2": -1.03, "asymmetry": 0.69}}}, "ground_state": {"method": "r²SCAN", "program": "dft", "energy_above_hull_meV_per_atom": 26, "magnetic_order": "antiferromagnetic"}, "notes_on_the_results": {"notes": ["At Ag and P, a coarser mesh of k-points may change the gradient by up to a quarter, or by 0.04 × 10²¹ V/m² where it is small."]}, "run_times": {"this_property": ["r²SCAN single point with electric field gradients, 2 runs (11 atoms, spin-polarised): 12 min (150 k-points) and 26 min (320 k-points) on 16 vCPUs (AMD EPYC)."]}}